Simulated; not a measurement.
{"property": "core-level binding energies and their shifts (XPS)", "surface": "bare AlN(10-10)", "species": "SF6 (sulfur hexafluoride), adsorbed whole. 1 of its F is bonded to 1 Al of the surface.", "structure_from": "r²SCAN+rVV10 in our DFT code relaxed it, after a search with a learned potential. It's the lowest structure found in which the adsorbate stays whole, but the search also met a lower product of a reaction. In that functional it lies at -0.42 eV from the clean slab and the free adsorbate.", "series": ["Core levels after adsorption of fluorinating gases on bare AlN(10-10), changing the gas", "Core levels after adsorption of the compounds MF6 on bare AlN(10-10), changing the central atom M", "Core levels after adsorption of SF6 on the bare nonpolar faces of hexagonal semiconductors, changing the compound"], "slab": "The slab was cut from the bulk crystal, with 4 bilayers and a bare, relaxed back. The lowest 2 are held. Here its cell has 48 Al, 48 N, S and 6 F in all, on 0.93 nm², which makes 1.08 of the added species per nm².", "definition": "A binding energy is the energy that takes one electron out of that atom's core shell, with the other electrons relaxed and the nuclei held, as in the main line of an X-ray photoelectron spectrum (XPS). It counts from the clean face's vacuum level, with the substrate's own lines held where they are on the clean face, as spectra are aligned in practice. A measured spectrum counts from the sample's Fermi level, and so lies several eV lower, so it's the distances between the lines here, the substrate's included, that compare with one. A shift is this line less the other, so that a positive one is a higher binding energy. Its initial-state part is the change in the depth of the shell's Kohn–Sham level without a hole, and its final-state part is the rest, which is negative where the hole is better screened. Satellites, multiplets and vibrations are left out.", "method": "Plane-wave PAW DFT in VASP 6.6.1, in r²SCAN, HSE06 and PBEsol, all on that one structure, with a cutoff of 450 eV, real-space projectors, Gaussian smearing of 0.05 eV, the Γ point, and the Coulomb kernel cut off across the vacuum. The PAW files are Al_GW, N_GW, S_GW and F. Each energy is the difference of two self-consistent total energies, with and without the hole (ΔSCF). The hole is spherical and has no spin, and the rest of the core is frozen. The runs have no spin. The electron leaves the slab. Our own classical correction turns the thin slab, with a hole in every cell, into a thick solid with one hole. It treats the hole as a charge in a layered dielectric (after Komsa and Pasquarello, Phys. Rev. Lett. 110, 095505, 2013), whose permittivity is the slab's own answer to a field in r²SCAN. With a hole the bands' fillings are held, with few or no empty bands, so VASP's warnings of too few bands and of their order are expected. The energy is minimised until a step gains under 3 meV, or for at most 16 steps (twice, if those still gain over 30), in PBEsol from the ground state's orbitals, and then in each other functional from the last one's. That aims at the state which grows out of the ground state, though where the hole pulls an empty level down, electrons can drift into it. Charges are Bader's, from critic2, and count the hole's own. They're only a rough guide to a shift, since a hole makes its atom's basin swell, and the border between two atoms of one element moves easily. So a species' gain of Bader electrons overstates what the hole draws from the slab, most of all where its atom is bonded to the surface. A bond here is a distance within about 0.4 Å of the sum of two covalent radii.", "scale": "The calculation gives only differences, so each functional is made to match one measured line of each element, which no shift depends on: F 1s at 694.31 eV in HF gas (as given by Beach, 1985); S 2p3/2 at 170.2 eV in H2S gas (as given by Jolly, 1980); Al 2p3/2 at 72.7 eV from the Fermi level in aluminium (as given by Preobrajenski et al., 2021), with HSE06 made to match r²SCAN on AlCl3 gas instead; N 1s at 405.52 eV in NH3 gas (as given by Jana and Herbert, 2023). ", "known_errors": "Our lab check was on OH, water and small molecules on oxides, half of them on TiO₂. r²SCAN missed 14 measured shifts between two lines of one element in one sample by 0.30 eV on average, or 11% of their mean size (HSE06 by 0.31 eV and PBEsol by 0.29 eV), and by 1.1 at most, and had the right sign in 14 of the 14 of 0.2 eV or more. It missed 4 distances between lines of unlike elements by 0.34 eV on average, or 0.16% (HSE06 by 0.26 eV and PBEsol by 0.53 eV), and by 0.5 at most. That met our own marks. It had no case like this one, with such a species on this sort of substrate, so these values' errors may be larger. The scale of Al is set in a metallic crystal, and carries over to other materials less well. On such scales r²SCAN's binding energies of gases were off from measurements by -0.1 to +0.1 eV for Sn, -1.2 to -0.3 eV for Ti, -1.1 to -0.3 eV for Cr, +0.3 to +0.4 eV for Fe and +0.2 to +0.9 eV for Co (at most 0.3%), and no other element was tested. A distance between such a line and another element's has that error too, and shifts between like compounds should be surer. On the molecules by which we chose the PAW files, r²SCAN's shifts differed on average from those of all-electron PySCF, whose whole core relaxes, by 0.03 eV for F (3%; 8 molecules; 0.01 eV in the final-state part alone), 0.29 eV for S (6%; 6 molecules; 0.05 eV in the final-state part alone), 0.15 eV for Al (6%; 6 molecules; 0.09 eV in the final-state part alone) and 0.04 eV for N (1%; 8 molecules; 0.02 eV in the final-state part alone). In tests on a few insulators and semiconductors, a line moved by 0.03 eV on average and 0.16 at most with the holes twice as far apart, at the same coverage (21 holes, in PBEsol); by 0.03 eV on average and 0.10 at most with a thicker slab (9 holes, in PBEsol); by 0.01 eV on average and 0.08 at most with a finer k-mesh (15 holes, in PBEsol); by 0.03 eV on average and 0.13 at most with a cutoff of 600 eV and exact projectors (9 holes, in r²SCAN). Between our thin slabs of one compound, the distance of the substrate's own lines from each other varies by up to about 0.4 eV (0.7 in SrTiO₃). No shift of a surface species from a free molecule was checked against measurements, and such a one also has the error of the face's vacuum level. The lines are for this coverage, and include the field of the species in the other cells. In three PBEsol tests outside metals, a quarter of the coverage moved a line by 0.14 to 0.37 eV, or 14 to 27% of the species' change to the vacuum level. A line also depends on its structure: bonds 0.02 Å shorter moved one molecule's Hf 4f by 0.22 eV.", "substrate": {"about": "Its own lines are of a hole on one atom near the clean slab's middle, which is only 4 Å under its outermost atoms, moved by their initial-state shifts to the mean of that element's atoms there.", "binding_energy_eV": {"Al 2p3/2": {"r²SCAN": 77.53, "HSE06": 77.4, "PBEsol": 77.48}, "N 1s": {"r²SCAN": 401.11, "HSE06": 401.12, "PBEsol": 401.35}}, "electronic_permittivity_in_the_slab's_middle_in_r²SCAN": 4.4, "change_of_the_vacuum_level_from_the_clean_face's_in_r²SCAN_eV": -0.65}, "lines": [{"line": "F 1s", "atom": "F1", "which_is": "F in SF6, bonded to S, and to Al of the surface", "atoms_like_it_with_itself": 1, "bond_lengths_ang": {"S": [1.65], "surface Al": [2.13]}, "height_over_the_clean_face's_outermost_heavy_atom_ang": 1.8, "binding_energy_eV": {"r²SCAN": null, "HSE06": null, "PBEsol": null}}, {"line": "S 2p3/2", "atom": "S2", "which_is": "S in SF6, bonded to 6 F", "atoms_like_it_with_itself": 1, "bond_lengths_ang": {"F": [1.56, 1.56, 1.57, 1.57, 1.57, 1.65]}, "height_over_the_clean_face's_outermost_heavy_atom_ang": 3.2, "binding_energy_eV": {"r²SCAN": null, "HSE06": null, "PBEsol": null}}, {"line": "F 1s", "atom": "F3", "which_is": "F in SF6, bonded to S", "atoms_like_it_with_itself": 5, "bond_lengths_ang": {"S": [1.57]}, "height_over_the_clean_face's_outermost_heavy_atom_ang": 2.4, "binding_energy_eV": {"r²SCAN": null, "HSE06": null, "PBEsol": null}, "in_r²SCAN": {"range_of_the_like_atoms'_initial-state_shifts_from_this_one_eV": [-0.03, 0.09]}}, {"line": "Al 2p3/2", "atom": "Al4", "which_is": "surface Al bonded to 3 N, and to F of the species", "atoms_like_it_with_itself": 1, "bond_lengths_ang": {"N": [1.77, 1.85, 1.85], "species F": [2.13]}, "height_over_the_clean_face's_outermost_heavy_atom_ang": -0.1, "binding_energy_eV": {"r²SCAN": 78.44, "HSE06": 78.38, "PBEsol": 78.33}, "shifts": [{"from": "the substrate's own line", "eV": {"r²SCAN": 0.9, "HSE06": 0.98, "PBEsol": 0.85}, "initial-state_part_in_r²SCAN_eV": 0.69, "final-state_part_in_r²SCAN_eV": 0.21}], "in_r²SCAN": {"bader_charge_without_and_with_the_hole_e": [2.39, 2.66], "correction_for_the_hole's_images_already_included_eV": 3.3}}], "agreement_of_the_functionals": {"shifts_whose_sign_they_agree_on": 1, "shifts_whose_sign_they_disagree_on": 0, "their_mean_span": "0.12 eV, or 14% of the shifts' mean size"}, "clean_face's_top_atoms'_binding_energies_in_r²SCAN_eV": ["Al bonded to 3 N, 0.2 Å deep: 78.31", "Al bonded to 4 N, 0.8 Å deep: 77.14"], "structure": {"about": "In Å, with z along the outward normal. The atoms with lines are numbered, and the rest of the species and the slab's nearest atoms follow.", "cell_ang": [[10.556, 0.0, 0.0], [-4.685, 8.773, 0.0], [0.0, 0.0, 24.0]], "atoms": ["F1 0.00 0.00 0.00", "S2 -0.73 -0.56 1.37", "F3 -1.40 -1.70 0.52", "Al4 -0.53 0.54 -1.99", "F -1.95 0.37 1.06", "F -0.04 0.61 2.15", "F -1.42 -1.08 2.67", "F 0.51 -1.46 1.61", "N -1.37 2.09 -1.85", "N -1.55 -0.84 -2.68", "N 1.17 0.61 -2.69", "Al -3.00 1.86 -2.62", "Al -0.27 3.32 -2.62", "Al -1.85 -0.29 -4.52", "Al 0.88 1.16 -4.52", "Al 2.20 2.00 -2.06", "Al -3.27 -0.92 -2.06", "Al -0.66 -2.52 -2.61", "Al 2.07 -1.06 -2.61", "N 0.98 -2.32 -1.85", "N -1.76 -3.77 -1.84", "N -2.74 1.37 -4.49", "N 0.00 2.83 -4.49", "N -0.20 -0.10 -5.38", "N 1.37 3.54 -1.85", "N -4.10 0.62 -1.84"]}, "run_times": ["the ground state of a slab in VASP, in PBEsol and then r²SCAN and then HSE06, with its answer to a field (103 atoms): 730 s on 16 vCPUs (Intel Xeon).", "a core hole of a slab in VASP, in PBEsol and then r²SCAN and then HSE06, 4 runs (103 atoms): 298 to 909 s each on 16 vCPUs (AMD EPYC, Intel Xeon).", "a core hole of a slab in VASP, in r²SCAN and then HSE06 (103 atoms): 957 s on 16 vCPUs (AMD EPYC)."]}